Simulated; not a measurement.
{"formula": "C24H22N4O8S2", "space_group": "P-1", "property": "band gap", "method": {"name": "HSE06, without phonons or spin–orbit coupling, but for the values that name the coupling", "program": "dft", "known_error": ""}, "notes": ["Coordinates of k are in the reciprocal axes of the conventional cell."], "values": {"band_gap_eV": 3.47, "gap_type": "indirect, but nearly direct", "valence_top_at": "zone-boundary point k = (0.5, 0, 0)", "conduction_bottom_at": "Γ", "least_direct_gap_eV": 3.48, "least_direct_gap_at": "Γ", "band_gap_with_spin_orbit_eV": 3.47}, "structure": {"cell": {"a": 8.108, "b": 8.088, "c": 9.656, "alpha": 96.09, "beta": 102.8, "gamma": 109.2}, "sites": [["C", "2i", 0.0165, 0.0656, 0.3207], ["C", "2i", 0.0491, 0.9688, 0.5592], ["C", "2i", 0.0816, 0.8847, 0.7919], ["C", "2i", 0.0841, 0.3893, 0.8221], ["C", "2i", 0.1038, 0.4437, 0.6925], ["C", "2i", 0.2102, 0.942, 0.5544], ["C", "2i", 0.2125, 0.3332, 0.9045], ["C", "2i", 0.2537, 0.4474, 0.6422], ["C", "2i", 0.3023, 0.891, 0.6693], ["C", "2i", 0.3603, 0.3348, 0.8543], ["C", "2i", 0.3798, 0.3928, 0.7265], ["C", "2i", 0.4885, 0.7229, 0.0804], ["H", "2i", -0.0331, 0.39, 0.8583], ["H", "2i", 0.0003, 0.4852, 0.6307], ["H", "2i", 0.042, 0.8643, 0.8903], ["H", "2i", 0.1407, 0.0523, 0.3077], ["H", "2i", 0.1989, 0.2908, 1.0055], ["H", "2i", 0.2679, 0.9616, 0.4642], ["H", "2i", 0.2786, 0.8906, 0.1401], ["H", "2i", 0.2704, 0.4905, 0.542], ["H", "2i", 0.3161, 0.8311, 0.8713], ["H", "2i", 0.3326, 0.077, 0.0968], ["H", "2i", 0.4278, 0.8695, 0.6723], ["O", "2i", 0.2388, 0.9914, 0.128], ["O", "2i", 0.2802, 0.4426, 0.2806], ["O", "2i", 0.4429, 0.7423, 0.4283], ["O", "2i", 0.4821, 0.7857, 0.9671], ["N", "2i", 0.2379, 0.8666, 0.7852], ["N", "2i", 0.3653, 0.7058, 0.1554], ["S", "2i", 0.4133, 0.6193, 0.2969]], "relaxed_in": "r²SCAN+rVV10", "starting_structure": "a measured one from the Crystallography Open Database"}, "ground_state": {"method": "r²SCAN+rVV10", "program": "dft", "energy_above_hull_meV_per_atom": 230, "band_gap_eV": 2.6, "magnetic_order": "none"}, "notes_on_the_results": {"notes": ["Spin–orbit coupling doesn't change the gap in r²SCAN on this structure, and so is taken not to change HSE06's.", "The remaining notes are on the crystal's structure and ground state.", "Its volume ends 7% smaller than in the measured structure from which it began. The calculation leaves out thermal and zero-point expansion."]}, "run_times": {"this_property": ["HSE06 single point with band energies (60 atoms, 18 k-points, bands at 6 k-points): 39 s on 32 vCPUs (Intel Xeon).", "r²SCAN single point, 2 runs (60 atoms): 5 s (18 k-points) and 42 s (80 k-points) on 16 vCPUs.", "r²SCAN single point with band energies, 2 runs (60 atoms, 18 k-points): 21 s (bands at 30 k-points) and 36 s (bands at 96 k-points) on 16 vCPUs (Intel Xeon).", "r²SCAN+SOC single point with band energies (60 atoms, 18 k-points, with a search for the band edges over many further k-points): 31 s on 16 vCPUs (Intel Xeon).", "Together these used 57 vCPU-minutes.", "Of these, the runs added for a study of the band edges with spin–orbit coupling (methods run: r²SCAN, r²SCAN+SOC) used 36 vCPU-minutes.", "A calculation may also rest on runs that weren't added for it."]}}